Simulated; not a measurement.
{"formula": "Ba2PdZrSe5", "space_group": "Cmc2_1", "property": "Bader charges", "method": {"name": "r²SCAN+rVV10, with Bader's analysis of the density", "program": "our DFT code", "known_error": "In our tests on over 100 crystals, our DFT code's and VASP's mean charges of an element differed by 0.01 e in the median, and by about 0.3 e at most, in perchlorates, where our DFT code's match a calculation with all the electrons."}, "notes": ["Sites are numbered by element in the order of the structure's list, and are given only where an element's atoms differ by 0.05 e or more.", "A Bader charge is not an oxidation state: in a salt it's usually smaller, and in an alloy it also counts how the atoms share the space.", "Our own script averages the atoms' charges, and gives any maximum of the density on a bond between two like atoms of a non-metal or metalloid to those atoms.", "Electrons between the atoms, as in an electride, count as an atom's unless the density has a maximum there."], "values": {"mean_charges_e": {"Ba": 1.42, "Pd": 0.02, "Zr": 2.02, "Se": -0.98}, "charges_of_unlike_sites_e": {"Se1": -0.58, "Se2": -1.18, "Se3": -1.03, "Se4": -1.2, "Se5": -0.89}, "mean_basin_volumes_Å3": {"Ba": 25.8, "Pd": 20.5, "Zr": 13.8, "Se": 31.4}}, "structure": {"cell": {"a": 4.049, "b": 18.323, "c": 13.088}, "sites": [["Ba", "4a", 0, 0.1199, 0], ["Ba", "4a", 0, 0.1277, 0.3591], ["Pd", "4a", 0, 0.4374, 0.1058], ["Zr", "4a", 0, 0.186, 0.6852], ["Se", "4a", 0, 0.036, 0.7088], ["Se", "4a", 0, 0.3062, 0.326], ["Se", "4a", 0, 0.3054, 0.0423], ["Se", "4a", 0, 0.332, 0.6787], ["Se", "4a", 0, 0.4948, 0.9333]], "relaxed_in": "r²SCAN+rVV10", "starting_structure": "a calculated one from the Alexandria database"}, "ground_state": {"method": "r²SCAN+rVV10", "program": "our DFT code", "energy_above_hull_meV_per_atom": 121, "magnetic_order": "none"}, "run_times": {"this_property": ["Our DFT code, r²SCAN+rVV10 single point with Bader charges (18 atoms, 180 k-points): 98 s on 16 vCPUs (Intel Xeon)."]}}